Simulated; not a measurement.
{"formula": "NaTiVO5", "space_group": "C2/c", "property": "relaxed structure and formation energy", "method": {"name": "r²SCAN", "program": "dft", "known_error": "On oxides and halides in our tests, it missed measured formation enthalpies by 0.07 eV per atom and volumes by 1% on average. Its competing phases and elements may have used any of our builds. Put on one zero, their energies agreed within 0.13 meV per atom in nine of ten, but about one magnetic run in fifty ended in another state."}, "notes": ["A learned potential took the relaxation's first steps, and DFT finished it. No distortion of lower symmetry was looked for, except any that an order of spins or orbitals brings, so the crystal may be unstable against one.", "The hull is built from a list of measured and predicted phases of these elements, in the same method. Most of those were relaxed by a learned potential and then loosely by DFT, which in a few left the potential's cell as it was.", "In our tests the cohesive energies of 22 transition metals missed by 0.4 eV per atom on average, and a compound carries its elements' errors in proportion.", "A label such as O1 counts that element's sites, in the structure's order.", "The formation energy is relative to bcc Na, ω-Ti (lower in r²SCAN than its usual form), bcc V and O₂ molecules.", "Our list of phases has no other structure of this formula, so none was compared.", "In a chromate or an alkali metal's vanadate, the gap in r²SCAN can be too wide, as four were by 15 to 23% in our tests."], "values": {"formation_energy_eV_per_atom": -2.806, "energy_above_hull_meV_per_atom": 5, "cohesive_energy_eV_per_atom": 5.89, "band_gap_eV": 2.7, "gap_is_direct": true, "least_direct_gap_eV": 2.7, "density_g_per_cm3": 3.38, "volume_Å3_per_atom": 12.38, "magnetic_order": "none", "dimensions_of_bonding": 3, "is_polar": false, "nearest_neighbours_Å": {"V–O": 1.7, "Ti–O": 1.87, "Na–O": 2.3}, "neighbours": {"Na": "7 O at 2.30 to 2.58 Å", "Ti": "6 O (2 at 1.87, 2 at 2.00 and 2 at 2.02 Å) [TiO₆ octahedron]", "V": "4 O (2 at 1.70 and 2 at 1.71 Å) [VO₄ tetrahedron]", "O1": "2 Ti at 1.87 Å (146° apart) and 1 Na at 2.30 Å", "O2": "1 V at 1.71 Å, 1 Ti at 2.02 Å (V–O–Ti 129°) and 2 Na at 2.55 and 2.58 Å", "O3": "1 V at 1.70 Å, 1 Ti at 2.00 Å (V–O–Ti 145°) and 1 Na at 2.53 Å"}, "shortest_distances_of_other_pairs_Å": {"Na–V": 3.16, "Na–Ti": 3.35, "Ti–V": 3.37, "Ti–Ti": 3.57}, "lowest_mixture_of_other_formulas": [{"formula": "NaVO3", "space_group": "C2/c", "share_of_atoms": 0.625, "formation_energy_eV_per_atom": -2.502, "structure_is_from": "the Materials Project"}, {"formula": "TiO2", "space_group": "I4_1/amd", "share_of_atoms": 0.375, "formation_energy_eV_per_atom": -3.326, "structure_is_from": "the Materials Project"}], "energy_above_that_mixture_meV_per_atom": 5}, "structure": {"cell": {"a": 6.831, "b": 8.861, "c": 7.143, "beta": 113.66}, "sites": [["Na", "4e", 0, 0.3205, 0.25], ["Ti", "4a", 0, 0, 0], ["V", "4e", 0, 0.6776, 0.25], ["O", "4e", 0, 0.0608, 0.25], ["O", "8f", 0.0951, 0.2095, 0.6105], ["O", "8f", 0.1947, 0.4383, 0.9094]], "relaxed_in": "r²SCAN", "before_relaxation": {"source": "a calculated one from the Alexandria database", "space_group": "C2/c", "cell": {"a": 7.031, "b": 8.966, "c": 7.263, "beta": 114.06}, "sites": [["Na", "4e", 0, 0.3166, 0.25], ["Ti", "4a", 0, 0, 0], ["V", "4e", 0, 0.6744, 0.25], ["O", "4e", 0, 0.0561, 0.25], ["O", "8f", 0.0845, 0.2119, 0.6026], ["O", "8f", 0.1978, 0.443, 0.9028]]}}, "notes_on_the_results": {"notes": ["Through its 7 O, Na shares edges with 2 Na, 4 Ti and 1 V, and corners with 4 V. Through its 6 O, Ti shares edges with 4 Na, and corners with 2 Ti (Ti–O–Ti 146°) and 4 V. Through its 4 O, V shares an edge with 1 Na, and corners with 4 Na and 4 Ti.", "The TiO₂ in the mixture lies 14 meV per atom below its usual form, which is in space group P4_2/mnm (COD 9001681).", "No moments survive from a start with parallel spins.", "The band gap is direct, at the zone-boundary point k = (0, 1, 0). Here k is in the reciprocal axes of the conventional cell."]}, "run_times": {"relaxation_and_ground_state": ["The learned potential PET-OMat, first guess at the structure, which DFT may not use (16 atoms): 12 s on 4 vCPUs (AMD EPYC).", "r²SCAN single point (16 atoms, 48 k-points, spin-polarised): 12 s on 4 vCPUs (Intel Xeon).", "r²SCAN single point (16 atoms, 245 k-points): 14 s on 16 vCPUs (Intel Xeon).", "r²SCAN relaxation (16 atoms, 48 k-points, 8 steps): 9 s on 16 vCPUs (Intel Xeon).", "r²SCAN single point with band energies (16 atoms, 48 k-points, bands at 108 k-points): 7 s on 16 vCPUs (Intel Xeon).", "r²SCAN single point with band energies (16 atoms, 48 k-points, bands at 20 k-points): 10 s on 4 vCPUs (Intel Xeon).", "Together these used 10 vCPU-minutes."]}}